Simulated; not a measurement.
{"formula": "Ti6SiAs2", "space_group": "P-62m", "property": "surface energy and work function", "of": {"face": "(1 1 -2 0)", "terminations": ["2 Ti, with SiAs2 at 0.84 Å beneath it as cut", "Ti, with 2 Ti at 0.32 Å beneath it as cut"]}, "method": {"name": "r²SCAN on a slab", "program": "dft", "known_error": "In our r²SCAN tests, work functions were 0.2 eV too low on average and up to 0.7 (37 faces of 16 crystals), and five elements' mean surface energies within 21% of measurement; compounds' are untested."}, "notes": ["The surface stress is rough: in our test on one face of a metal, it went from 0.8 to 1.9 N/m with the mesh and the thickness.", "The cut breaks 23.6 Ti–Ti (2.96 to 2.99 Å), 18.9 Ti–As (2.58 to 2.74 Å) and 2.4 Ti–Si (2.73 Å) bonds per nm², for the two new faces together.", "The slab's two sides differ, so its energy and stress are their means, and any pair of numbers is in the order of the terminations.", "The slab is bare and stoichiometric. A learned potential (PET-OMat) chose its cut and starting positions, from which r²SCAN relaxed it, with its middle held. A reconstruction may have been missed, and no other thickness was tried."], "structure": {"cell": {"a": 6.756, "c": 3.614}, "sites": [["Ti", "3f", 0.4035, 0, 0], ["Ti", "3g", 0.751, 0, 0.5], ["Si", "1a", 0, 0, 0], ["As", "2d", "1/3", "2/3", 0.5]], "relaxed_in": "r²SCAN", "starting_structure": "a guess, made by putting other elements into another crystal's structure, and relaxing or resizing it with learned potentials", "slab": {"atoms": 36, "thickness_A": 13.5, "surface_cell": {"a": 3.61, "b": 11.7, "gamma": 90.0}}}, "values": {"mean_surface_energy_J_per_m2": 2.04, "work_function_eV": [3.1, 3.78], "mean_tensile_surface_stress_averaged_over_directions_N_per_m": 1.2, "outer_atoms_move_out_from_slab_middle_A": [{"Ti": -0.1}, {"Ti": 0.04}]}, "ground_state": {"method": "r²SCAN", "program": "dft", "energy_above_hull_meV_per_atom": 0, "magnetic_order": "none"}, "run_times": {"this_property": ["The learned potential PET-OMat, first guess at the structure, which DFT may not use (9 atoms): 13 s on 4 vCPUs (Intel Xeon).", "The learned potential PET-OMat, screening and relaxations of candidate slabs, 3 runs (at most 112 atoms): from 22 s (1 face) to 4.0 min (10 faces) on 16 vCPUs (AMD EPYC), summing to 6.0 min.", "r²SCAN relaxation in a fixed cell, 3 runs (cell with vacuum, 5 steps): from 51 s (27 atoms, 36 k-points) to 2.2 min (36 atoms, 40 k-points) on 16 vCPUs (Intel Xeon), summing to 4.4 min.", "r²SCAN single point, 3 runs (cell with vacuum): from 35 s (27 atoms, 64 k-points) to 75 s (27 atoms, 120 k-points) on 16 vCPUs (Intel Xeon), summing to 2.6 min.", "r²SCAN single point, 3 runs (9 atoms): from 27 s (1,152 k-points) to 1.8 min (1,440 k-points) on 4 vCPUs (Intel Xeon), summing to 3.3 min.", "Together these used 3.7 vCPU-hours.", "These runs were for 3 cuts of its faces together."]}}